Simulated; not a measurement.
{"formula": "K2Cu3(SeO3)4", "space_group": "P-1", "property": "orbital make-up of the electronic states", "method": {"name": "r²SCAN+U (U = 3 eV on Cu), with Löwdin's projections of the states", "program": "our DFT code", "known_error": "In our tests on eleven compounds of Cr to Ni, VASP's U, which acts on other orbitals than our DFT code's, gave the d states 1 to 9 points more of the valence edge, in one made the lowest empty state another band's, and moved the d states' centre up by up to 0.4 eV and the anion's p down by up to 0.6 in the five where those were compared, while another choice of orbitals often changes a share by 10 to 60% of itself."}, "notes": ["Our DFT code projects the states on free atoms' orbitals, made orthogonal by Löwdin's method, and our own script averages over energy, so counts and shares are approximate.", "A shell's centre is the mean energy of the middle 80% of its filled states, over all its element's atoms, and its marks are the means around their 10% and 90% points. Its count includes its share of the bonds, so a formally empty shell has one too.", "What a shell has below the lowest energy that is counted, as in the 2s bands of N, O and F, is left out, so its count can be short.", "Energies are from the valence-band top, and states are counted down to −12 eV, or −17 for K 3p. A shell may have gaps between its marks, so its centre is a mean and needn't be a level. Weight in a distant band can pull a mark far out, and the centre too.", "The U lowers the filled states of the shell that it acts on and raises the empty ones, so these figures depend on its size.", "The shares of the highest filled and the lowest empty state are means over any states that are degenerate with them. Those within 0.3 eV can differ, since a flatter band nearby can outweigh that state.", "The rest of the states lies in shells that aren't named, such as most elements' outer s, or in no orbital, as between the atoms. Most metals' empty p shells aren't projected on, so their neighbours' counts and shares take in part of that weight.", "These states are calculated without spin–orbit coupling, which would split Se 4p.", "The remaining notes are on the crystal's structure and ground state.", "In our tests on ten oxides and oxychlorides of divalent Cu, the gap in r²SCAN with a U missed measured ones by 0.4 eV on average, and was from 1.0 too narrow to 0.4 too wide.", "r²SCAN+U can choose the wrong magnetic order, or give one to a crystal that really has none."], "caution": "The crystal's structure or ground state is in some doubt; see the notes after the results.", "structure": {"cell": {"a": 5.447, "b": 7.186, "c": 8.389, "alpha": 96.01, "beta": 108.47, "gamma": 92.64}, "sites": [["K", "2i", 0.1504, 0.5845, 0.2932], ["Cu", "1a", 0, 0, 0], ["Cu", "2i", 0.3969, 0.7373, 0.7781], ["Se", "2i", 0.199, 0.1352, 0.4175], ["Se", "2i", 0.4272, 0.1901, 0.8722], ["O", "2i", 0.0508, 0.7243, 0.6115], ["O", "2i", 0.116, 0.9709, 0.2428], ["O", "2i", 0.2715, 0.2143, 0.0284], ["O", "2i", 0.272, 0.76, 0.9732], ["O", "2i", 0.3745, 0.38, 0.7748], ["O", "2i", 0.4407, 0.2797, 0.3961]], "relaxed_in": "r²SCAN+U (U = 3 eV on Cu)", "starting_structure": "a calculated one from the Materials Project"}, "values": {"filled_shells": {"K 3p": {"electrons_per_atom": 6.0, "centre_eV": -11.38, "lower_mark_eV": -11.5, "upper_mark_eV": -11.1}, "Cu 3d": {"electrons_per_atom": 9.2, "centre_eV": -3.29, "lower_mark_eV": -5.4, "upper_mark_eV": -1.4}, "Se 4p": {"electrons_per_atom": 2.2, "centre_eV": -4.91, "lower_mark_eV": -6.9, "upper_mark_eV": -1.4}, "O 2p": {"electrons_per_atom": 5.0, "centre_eV": -2.86, "lower_mark_eV": -6.5, "upper_mark_eV": -0.7}}, "shares_within_0.3_eV_of_the_valence_band_top_percent": {"O 2p": 68, "Cu 3d": 18, "Se 4p": 6, "the rest": 8}, "shares_within_0.3_eV_of_the_conduction_band_bottom_percent": {"Cu 3d": 63, "O 2p": 25, "Se 4p": 5, "the rest": 7}, "shares_of_the_highest_filled_state_percent": {"O 2p": 65, "Cu 3d": 20, "Se 4p": 7, "the rest": 9}, "shares_of_the_lowest_empty_state_percent": {"Cu 3d": 65, "O 2p": 22, "Se 4p": 5, "the rest": 8}}, "ground_state": {"method": "r²SCAN+U", "program": "our DFT code", "energy_above_hull_meV_per_atom": 0, "magnetic_order": "antiferromagnetic"}, "notes_on_the_results": {"notes": ["The highest energy at which K 3p holds most of the states is −11.31 eV, and the next band begins 0.10 eV above that.", "The remaining notes are on the crystal's structure and ground state.", "The electrons with a U may settle in several states, and this is the lowest that a search found in this cell."]}, "run_times": {"this_property": ["Our DFT code, r²SCAN+U single point with density of states (42 atoms, 36 k-points, 7×7×7 k-mesh for the density of states, spin-polarised): 4.2 min on 16 vCPUs (AMD EPYC)."]}}